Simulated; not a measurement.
{"formula": "ScRhCu4", "space_group": "F-43m", "property": "plasma frequency and Fermi velocity", "method": {"name": "r²SCAN", "program": "The DFT code and BoltzTraP2 26.3.1", "known_error": "In our tests on 28 metals, its plasma frequencies missed the measured ones by 13% in the median and were mostly too high, most of all in the magnets Fe and FeSn, at 1.7 and 2.6 times the measured."}, "notes": ["BoltzTraP2 interpolated the bands from 220 irreducible k-points. The sums over the Fermi surface are at 300 K, without spin–orbit coupling. The plasma frequency is Drude's, unscreened. All electrons are taken to have one mean free path λ, which isn't calculated. Correlations that make electrons heavier are left out."], "structure": {"cell": {"a": 6.816}, "sites": [["Sc", "4a", 0, 0, 0], ["Rh", "4c", 0.25, 0.25, 0.25], ["Cu", "16e", 0.6245, 0.6245, 0.6245]], "relaxed_in": "r²SCAN", "starting_structure": "a calculated one from the Alexandria database"}, "values": {"plasma_frequency_eV": 3.95, "rms_fermi_velocity_1e5_m_per_s": 3.7, "resistivity_times_mean_free_path_1e-16_ohm_m2": 12.6}, "ground_state": {"method": "r²SCAN", "program": "dft", "energy_above_hull_meV_per_atom": 74, "magnetic_order": "none"}, "notes_on_the_results": {"notes": ["On their own k-mesh, these sums have 0.58 states per eV and atom at the Fermi level."]}, "run_times": {"this_property": ["r²SCAN single point with band energies, 5 runs (6 atoms, 8×8×8 k-mesh): from 15 s (bands at 45 k-points) to 28 s (bands at 320 k-points) on 4 vCPUs (AMD EPYC), summing to 1.9 min.", "BoltzTraP2, band interpolation and Boltzmann transport, 3 runs (6 atoms, 4 bands): from 6 s (45 irreducible k-points) to 6 s (220 irreducible k-points) on 4 vCPUs (AMD EPYC), summing to 18 s.", "Together these used 8.8 vCPU-minutes."]}}